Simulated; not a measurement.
{"formula": "La3BiO3", "space_group": "C2/m", "property": "shifts of the vibrations at Γ with pressure", "method": {"name": "harmonic modes at Γ, from force constants by perturbation theory in r²SCAN, in cells with 2% less and more volume, with the shape and atoms relaxed", "program": "The DFT code, with our own scripts for the modes and their slopes", "known_error": "In our tests on 14 insulators without moments, half of 62 measured slopes, all under 10 cm⁻¹ per GPa, were met within 0.4, and nine in ten within 1.1."}, "notes": ["A Grüneisen parameter is −d ln ν/d ln V, and a slope is that times the frequency over the bulk modulus, both at zero pressure and 0 K.", "Under 50 cm⁻¹ neither a Grüneisen parameter nor a slope counts as a value, since a small error in the forces can change them much.", "In our tests, two codes' Grüneisen parameters differed by up to 0.15 for lines above 170 cm⁻¹, and mostly by up to 0.4 for those from 90 to 150, and none under 90 was compared. For a line near 90 cm⁻¹ that pressure softens fast, they were −5.9 and −4.4.", "Polar modes are taken at their transverse frequencies.", "The cell's angles change too, so the axes' changes needn't add up to the volume's.", "The vibrations are calculated without spin–orbit coupling, which can shift them with such heavy atoms.", "The remaining notes are on the crystal's structure and ground state.", "With spin–orbit coupling a gap in r²SCAN is usually too narrow, so it needn't be nearer the real one than the gap without."], "values": {"highest_mode_slope_cm-1_per_GPa": 6.5, "highest_mode_gruneisen_parameter": 1.17, "least_gruneisen_parameter_of_modes_from_50_cm-1": -0.15, "modes": [{"frequency_cm-1": 44, "symmetry": "Ag", "allowed_in": "Raman", "gruneisen_parameter": null, "slope_cm-1_per_GPa": null, "kinetic_energy_and_motion": "La 57%, Bi 39%"}, {"frequency_cm-1": 57, "symmetry": "Bg", "allowed_in": "Raman", "gruneisen_parameter": 2.4, "slope_cm-1_per_GPa": 1.7, "kinetic_energy_and_motion": "Bi 85%"}, {"frequency_cm-1": 68, "symmetry": "Ag", "allowed_in": "Raman", "gruneisen_parameter": 0.2, "slope_cm-1_per_GPa": 0.2, "kinetic_energy_and_motion": "Bi 74%, La 24%"}, {"frequency_cm-1": 71, "symmetry": "Au", "allowed_in": "infrared", "gruneisen_parameter": 1.3, "slope_cm-1_per_GPa": 1.1, "kinetic_energy_and_motion": "La 93%"}, {"frequency_cm-1": 73, "symmetry": "Bu", "allowed_in": "infrared", "gruneisen_parameter": 1.4, "slope_cm-1_per_GPa": 1.3, "kinetic_energy_and_motion": "La 92%"}, {"frequency_cm-1": 74, "symmetry": "Au", "allowed_in": "infrared", "gruneisen_parameter": 2.9, "slope_cm-1_per_GPa": 2.6, "kinetic_energy_and_motion": "Bi 67%, La 32%"}, {"frequency_cm-1": 77, "symmetry": "Bu", "allowed_in": "infrared", "gruneisen_parameter": 1.9, "slope_cm-1_per_GPa": 1.8, "kinetic_energy_and_motion": "Bi 66%, La 32%"}, {"frequency_cm-1": 81, "symmetry": "Bg", "allowed_in": "Raman", "gruneisen_parameter": 1.2, "slope_cm-1_per_GPa": 1.2, "kinetic_energy_and_motion": "La 83%"}, {"frequency_cm-1": 84, "symmetry": "Bu", "allowed_in": "infrared", "gruneisen_parameter": 2.1, "slope_cm-1_per_GPa": 2.1, "kinetic_energy_and_motion": "Bi 55%, La 38%"}, {"frequency_cm-1": 85, "symmetry": "Ag", "allowed_in": "Raman", "gruneisen_parameter": 2.0, "slope_cm-1_per_GPa": 2.0, "kinetic_energy_and_motion": "La 54%, Bi 46%"}, {"frequency_cm-1": 98, "symmetry": "Ag", "allowed_in": "Raman", "gruneisen_parameter": 1.7, "slope_cm-1_per_GPa": 2.0, "kinetic_energy_and_motion": "La 75%, Bi 22%"}, {"frequency_cm-1": 104, "symmetry": "Au", "allowed_in": "infrared", "gruneisen_parameter": 1.2, "slope_cm-1_per_GPa": 1.5, "kinetic_energy_and_motion": "La 98%"}, {"frequency_cm-1": 107, "symmetry": "Bg", "allowed_in": "Raman", "gruneisen_parameter": 0.9, "slope_cm-1_per_GPa": 1.2, "kinetic_energy_and_motion": "La 95%"}, {"frequency_cm-1": 110, "symmetry": "Ag", "allowed_in": "Raman", "gruneisen_parameter": 3.0, "slope_cm-1_per_GPa": 4.0, "kinetic_energy_and_motion": "La 87%"}, {"frequency_cm-1": 113, "symmetry": "Bg", "allowed_in": "Raman", "gruneisen_parameter": 1.3, "slope_cm-1_per_GPa": 1.9, "kinetic_energy_and_motion": "La 100%"}, {"frequency_cm-1": 118, "symmetry": "Bu", "allowed_in": "infrared", "gruneisen_parameter": 1.0, "slope_cm-1_per_GPa": 1.4, "kinetic_energy_and_motion": "La 81%"}, {"frequency_cm-1": 126, "symmetry": "Ag", "allowed_in": "Raman", "gruneisen_parameter": 1.1, "slope_cm-1_per_GPa": 1.7, "kinetic_energy_and_motion": "La 82%"}, {"frequency_cm-1": 133, "symmetry": "Bu", "allowed_in": "infrared", "gruneisen_parameter": 3.0, "slope_cm-1_per_GPa": 5.0, "kinetic_energy_and_motion": "La 75%, O 24%"}, {"frequency_cm-1": 142, "symmetry": "Ag", "allowed_in": "Raman", "gruneisen_parameter": 1.9, "slope_cm-1_per_GPa": 3.2, "kinetic_energy_and_motion": "La 57%, O 41%"}, {"frequency_cm-1": 145, "symmetry": "Bu", "allowed_in": "infrared", "gruneisen_parameter": 0.6, "slope_cm-1_per_GPa": 1.0, "kinetic_energy_and_motion": "La 74%, O 26%"}, {"frequency_cm-1": 174, "symmetry": "Ag", "allowed_in": "Raman", "gruneisen_parameter": 1.1, "slope_cm-1_per_GPa": 2.4, "kinetic_energy_and_motion": "La 94%"}, {"frequency_cm-1": 197, "symmetry": "Bu", "allowed_in": "infrared", "gruneisen_parameter": 0.82, "slope_cm-1_per_GPa": 2.0, "kinetic_energy_and_motion": "O 83%, La 16%; stretches La–O"}, {"frequency_cm-1": 215, "symmetry": "Bu", "allowed_in": "infrared", "gruneisen_parameter": 0.97, "slope_cm-1_per_GPa": 2.6, "kinetic_energy_and_motion": "La 53%, O 47%"}, {"frequency_cm-1": 230, "symmetry": "Ag", "allowed_in": "Raman", "gruneisen_parameter": -0.15, "slope_cm-1_per_GPa": -0.4, "kinetic_energy_and_motion": "O 54%, La 46%"}, {"frequency_cm-1": 258, "symmetry": "Ag", "allowed_in": "Raman", "gruneisen_parameter": 0.25, "slope_cm-1_per_GPa": 0.8, "kinetic_energy_and_motion": "O 86%"}, {"frequency_cm-1": 281, "symmetry": "Au", "allowed_in": "infrared", "gruneisen_parameter": 1.91, "slope_cm-1_per_GPa": 6.6, "kinetic_energy_and_motion": "O 92%; stretches La–O"}, {"frequency_cm-1": 290, "symmetry": "Au", "allowed_in": "infrared", "gruneisen_parameter": 1.93, "slope_cm-1_per_GPa": 6.9, "kinetic_energy_and_motion": "O 95%; stretches La–O"}, {"frequency_cm-1": 291, "symmetry": "Bg", "allowed_in": "Raman", "gruneisen_parameter": 1.8, "slope_cm-1_per_GPa": 6.4, "kinetic_energy_and_motion": "O 97%; stretches La–O"}, {"frequency_cm-1": 303, "symmetry": "Ag", "allowed_in": "Raman", "gruneisen_parameter": 1.14, "slope_cm-1_per_GPa": 4.2, "kinetic_energy_and_motion": "O 97%; stretches La–O"}, {"frequency_cm-1": 308, "symmetry": "Bg", "allowed_in": "Raman", "gruneisen_parameter": 2.34, "slope_cm-1_per_GPa": 8.8, "kinetic_energy_and_motion": "O 95%; stretches La–O"}, {"frequency_cm-1": 313, "symmetry": "Bu", "allowed_in": "infrared", "gruneisen_parameter": 1.57, "slope_cm-1_per_GPa": 6.1, "kinetic_energy_and_motion": "O 96%; stretches La–O"}, {"frequency_cm-1": 319, "symmetry": "Au", "allowed_in": "infrared", "gruneisen_parameter": 2.06, "slope_cm-1_per_GPa": 8.1, "kinetic_energy_and_motion": "O 98%; stretches La–O"}, {"frequency_cm-1": 323, "symmetry": "Ag", "allowed_in": "Raman", "gruneisen_parameter": 1.75, "slope_cm-1_per_GPa": 6.9, "kinetic_energy_and_motion": "O 97%; stretches La–O"}, {"frequency_cm-1": 361, "symmetry": "Bg", "allowed_in": "Raman", "gruneisen_parameter": 1.14, "slope_cm-1_per_GPa": 5.0, "kinetic_energy_and_motion": "O 100%; stretches La–O"}, {"frequency_cm-1": 365, "symmetry": "Bu", "allowed_in": "infrared", "gruneisen_parameter": 0.89, "slope_cm-1_per_GPa": 4.0, "kinetic_energy_and_motion": "O 94%; stretches La–O"}, {"frequency_cm-1": 399, "symmetry": "Ag", "allowed_in": "Raman", "gruneisen_parameter": 1.46, "slope_cm-1_per_GPa": 7.2, "kinetic_energy_and_motion": "O 95%; stretches La–O"}, {"frequency_cm-1": 400, "symmetry": "Bu", "allowed_in": "infrared", "gruneisen_parameter": 1.4, "slope_cm-1_per_GPa": 6.9, "kinetic_energy_and_motion": "O 99%; stretches La–O"}, {"frequency_cm-1": 452, "symmetry": "Bu", "allowed_in": "infrared", "gruneisen_parameter": 1.16, "slope_cm-1_per_GPa": 6.4, "kinetic_energy_and_motion": "O 95%; stretches La–O"}, {"frequency_cm-1": 458, "symmetry": "Ag", "allowed_in": "Raman", "gruneisen_parameter": 1.17, "slope_cm-1_per_GPa": 6.5, "kinetic_energy_and_motion": "O 99%; stretches La–O"}], "bulk_modulus_GPa": 81, "percent_change_of_axes_for_1_percent_of_volume": {"a": 0.4, "b": 0.15, "c": 0.41}}, "structure": {"cell": {"a": 13.943, "b": 4.163, "c": 12.409, "beta": 118.79}, "sites": [["La", "4i", 0.1207, 0, 0.4427], ["La", "4i", 0.1285, 0, 0.9021], ["La", "4i", 0.3492, 0, 0.7954], ["Bi", "4i", 0.3768, 0, 0.3171], ["O", "4i", 0.0631, 0, 0.2009], ["O", "4i", 0.3105, 0, 0.5898], ["O", "4i", 0.341, 0, 0.9888]], "relaxed_in": "r²SCAN", "starting_structure": "a guess, made by putting other elements into another crystal's structure, and relaxing or resizing it with learned potentials"}, "ground_state": {"method": "r²SCAN", "program": "dft", "energy_above_hull_meV_per_atom": 0, "magnetic_order": "none"}, "notes_on_the_results": {"notes": ["A separate calculation of its harmonic spectrum, by frozen waves, found no imaginary mode at its own wavevectors.", "The remaining notes are on the crystal's structure and ground state.", "At its size, the gap in r²SCAN is typically 20 to 40% too narrow, by our tests, and can be under half the real one."]}, "run_times": {"this_property": ["r²SCAN relaxation in a fixed cell, 9 runs (14 atoms, 135 k-points): from 12 s (1 step) to 38 s (6 steps) on 16 vCPUs (AMD EPYC), summing to 3.5 min.", "r²SCAN DFPT Γ-point phonons with their ground state, 4 runs (14 atoms): from 46 s (80 k-points) to 2.5 min (288 k-points) on 16 vCPUs (AMD EPYC), summing to 7.9 min.", "Together these used 3.0 vCPU-hours."]}}